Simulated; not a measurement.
{"formula": "Ti3NbNi12", "space_group": "P4/mmm", "property": "relaxed structure and formation energy", "method": {"name": "r²SCAN", "program": "dft", "known_error": "On alloys and other crystals with few anions or none in our tests, it missed measured formation enthalpies by 0.05 eV per atom and volumes by 1.5% on average. Its competing phases and elements may have used any of our builds. Put on one zero, their energies agreed within 0.13 meV per atom in nine of ten, but about one magnetic run in fifty ended in another state."}, "notes": ["A learned potential took the relaxation's first steps, and DFT finished it. No distortion of lower symmetry was looked for, except any that an order of spins or orbitals brings, so the crystal may be unstable against one.", "The hull is built from a list of measured and predicted phases of these elements, in the same method. Most of those were relaxed by a learned potential and then loosely by DFT, which in a few left the potential's cell as it was.", "In our tests the cohesive energies of 22 transition metals missed by 0.4 eV per atom on average, and a compound carries its elements' errors in proportion.", "The states at the Fermi level are averaged over about 0.1 eV.", "A label such as Ti1 counts that element's sites, in the structure's order.", "The formation energy is relative to ω-Ti (lower in r²SCAN than its usual form), bcc Nb and ferromagnetic fcc Ni.", "Our list of phases has no other structure of this formula, so none was compared."], "values": {"formation_energy_eV_per_atom": -0.361, "energy_above_hull_meV_per_atom": 58, "cohesive_energy_eV_per_atom": 5.13, "band_gap_eV": 0.0, "states_at_fermi_level_per_eV_per_atom": 0.69, "unenhanced_sommerfeld_coefficient_mJ_per_K2_per_mol_of_atoms": 1.62, "density_g_per_cm3": 8.43, "volume_Å3_per_atom": 11.59, "magnetic_order": "none", "dimensions_of_bonding": 3, "is_polar": false, "nearest_neighbours_Å": {"Ti–Ni": 2.51, "Ni–Ni": 2.53, "Nb–Ni": 2.54}, "neighbours": {"Ti1 and Ti2": "12 Ni at 2.51 to 2.55 Å [cuboctahedron]", "Nb": "12 Ni (4 at 2.54 and 8 at 2.57 Å) [cuboctahedron]", "Ni1, Ni3 and Ni4": "8 Ni at 2.53 to 2.54 Å and 4 Ti at 2.51 to 2.54 Å [cuboctahedron]", "Ni2": "4 Nb at 2.54 Å and 8 Ni at 2.57 Å [cuboctahedron]", "Ni5": "8 Ni (2 at 2.53, 4 at 2.54 and 2 at 2.57 Å), 2 Ti at 2.55 Å and 2 Nb at 2.57 Å [cuboctahedron]"}, "shortest_distances_of_other_pairs_Å": {"Ti–Ti": 3.54, "Nb–Nb": 3.59, "Ti–Nb": 3.65}, "lowest_mixture_of_other_formulas": [{"formula": "TiNi3", "space_group": "P6_3/mmc", "share_of_atoms": 0.75, "formation_energy_eV_per_atom": -0.465, "structure_is_from": "the Materials Project"}, {"formula": "NbNi3", "space_group": "Pmmn", "share_of_atoms": 0.25, "formation_energy_eV_per_atom": -0.281, "structure_is_from": "the Materials Project"}], "energy_above_that_mixture_meV_per_atom": 58}, "structure": {"cell": {"a": 3.592, "c": 14.371}, "sites": [["Ti", "1a", 0, 0, 0], ["Ti", "2g", 0, 0, 0.246], ["Nb", "1b", 0, 0, 0.5], ["Ni", "1c", 0.5, 0.5, 0], ["Ni", "1d", 0.5, 0.5, 0.5], ["Ni", "2h", 0.5, 0.5, 0.2481], ["Ni", "4i", 0, 0.5, 0.1236], ["Ni", "4i", 0, 0.5, 0.3718]], "relaxed_in": "r²SCAN", "before_relaxation": {"source": "a calculated one from the Alexandria database", "space_group": "P4/mmm", "cell": {"a": 3.631, "c": 14.519}, "sites": [["Ti", "1a", 0, 0, 0], ["Ti", "2g", 0, 0, 0.2461], ["Nb", "1b", 0, 0, 0.5], ["Ni", "1c", 0.5, 0.5, 0], ["Ni", "1d", 0.5, 0.5, 0.5], ["Ni", "2h", 0.5, 0.5, 0.2479], ["Ni", "4i", 0, 0.5, 0.1236], ["Ni", "4i", 0, 0.5, 0.3715]]}}, "notes_on_the_results": {"notes": ["No lower state came from starting with parallel or opposed spins."]}, "run_times": {"relaxation_and_ground_state": ["The learned potential PET-OMat, first guess at the structure, which DFT may not use (16 atoms): 6 s on 4 vCPUs (AMD EPYC).", "r²SCAN single point, 7 runs (16 atoms): from 17 s (200 k-points, light settings) to 54 s (196 k-points, spin-polarised, light settings) on 4 vCPUs (Intel Xeon), summing to 3.8 min.", "r²SCAN single point, 5 runs: from 23 s (32 atoms, 100 k-points, spin-polarised, light settings) to 41 s (32 atoms, 128 k-points, spin-polarised, light settings) on 16 vCPUs (Intel Xeon), summing to 2.4 min.", "r²SCAN relaxation (16 atoms, 200 k-points, 4 steps): 14 s on 16 vCPUs (Intel Xeon).", "r²SCAN single point with band energies (16 atoms, 256 k-points, bands at 141 k-points): 20 s on 16 vCPUs (Intel Xeon).", "Together these used 63 vCPU-minutes."]}}